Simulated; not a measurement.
{"formula": "C2Cl6", "space_group": "Pnma", "property": "Bader charges", "method": {"name": "r²SCAN+rVV10, with Bader's analysis of the density", "program": "our DFT code", "known_error": "In our tests on over 100 crystals, our DFT code's and VASP's mean charges of an element differed by 0.01 e in the median, and by about 0.3 e at most, in perchlorates, where our DFT code's match a calculation with all the electrons."}, "notes": ["A Bader charge is not an oxidation state: in a salt it's usually smaller, and in an alloy it also counts how the atoms share the space.", "Our own script averages the atoms' charges, and gives any maximum of the density on a bond between two like atoms of a non-metal or metalloid to those atoms.", "The remaining notes are on the crystal's structure and ground state.", "In a crystal of molecules, the gap in r²SCAN+rVV10 was typically 35 to 45% narrower than by G₀W₀ in our tests."], "structure": {"cell": {"a": 11.107, "b": 9.961, "c": 6.274}, "sites": [["C", "4c", 0.1091, 0.25, 0.2142], ["C", "4c", 0.1428, 0.25, 0.9693], ["Cl", "4c", 0.0086, 0.25, 0.8154], ["Cl", "4c", 0.2422, 0.25, 0.3688], ["Cl", "8d", 0.024, 0.1042, 0.2731], ["Cl", "8d", 0.2283, 0.1048, 0.9087]], "relaxed_in": "r²SCAN+rVV10", "starting_structure": "a measured one from the Crystallography Open Database"}, "values": {"mean_charges_e": {"C": 0.42, "Cl": -0.14}, "mean_basin_volumes_Å3": {"C": 5.8, "Cl": 27.0}}, "ground_state": {"method": "r²SCAN+rVV10", "program": "our DFT code", "energy_above_hull_meV_per_atom": 0, "magnetic_order": "none"}, "run_times": {"this_property": ["Our DFT code, r²SCAN+rVV10 single point with Bader charges (32 atoms, 60 k-points): 20 s on 16 vCPUs (Intel Xeon)."]}}